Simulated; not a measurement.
{"formula": "RhPdSb4", "space_group": "P2_1/c", "property": "band gap", "method": {"name": "HSE06, without phonons or spin–orbit coupling, but for the values that name the coupling", "program": "dft", "known_error": "In our tests HSE06 closed several narrow gaps, of up to 0.3 eV, and an optical one of 0.75 eV. A zero can also be false where the real crystal has a lower symmetry."}, "values": {"band_gap_eV": 0.0, "band_gap_with_spin_orbit_eV": 0.0}, "structure": {"cell": {"a": 6.471, "b": 6.484, "c": 6.486, "beta": 91.14}, "sites": [["Rh", "2a", 0, 0, 0], ["Pd", "2d", 0.5, 0, 0.5], ["Sb", "4e", 0.1184, 0.1285, 0.6326], ["Sb", "4e", 0.3689, 0.6253, 0.6196]], "relaxed_in": "r²SCAN", "starting_structure": "a calculated one from the Alexandria database"}, "ground_state": {"method": "r²SCAN", "program": "dft", "energy_above_hull_meV_per_atom": 63, "band_gap_eV": 0.0, "band_gap_with_spin_orbit_eV": 0.0, "magnetic_order": "none"}, "notes_on_the_results": {"notes": ["When HSE06 is made self-consistent with spin–orbit coupling, there is still no gap."]}, "run_times": {"this_property": ["HSE06 single point with band energies (12 atoms, 54 k-points, bands at 16 k-points): 37 s on 16 vCPUs (Intel Xeon).", "r²SCAN+SOC single point with band energies (12 atoms, 96 k-points, with a search for the band edges over many further k-points): 14 s on 16 vCPUs (AMD EPYC).", "HSE06+SOC single point with band energies (12 atoms, 54 k-points, bands at 3 k-points): 6.1 min on 32 vCPUs (Intel Xeon).", "Together these used 3.5 vCPU-hours."]}}